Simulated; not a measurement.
{"formula": "Li3Tb2ErSe6", "space_group": "C2/m", "property": "band gap", "method": {"name": "HSE06, without phonons or spin–orbit coupling", "program": "our DFT code", "known_error": "In our tests on six semiconductors with 4f electrons in the core, HSE06's gap was narrower than the measured one, mostly an edge of absorption, by 0.35 eV on average and by up to 0.6."}, "notes": ["HSE06's band edges were sought on its k-mesh, at points where the ground state's bands lie at or near their edges, and where its own levels pointed to a narrower gap. So a place that symmetry doesn't fix is usually taken from those bands, and is only rough.", "Real 4f levels can lie within the gap, and absorb light below it.", "Coordinates of k are in the reciprocal axes of the conventional cell.", "The remaining notes are on the crystal's structure and ground state.", "Tb and Er are calculated as trivalent, with their 4f electrons held in the core, so those moments and levels are left out. Their PAW files are pslibrary's, regenerated with an added f projector that was set by agreement with VASP."], "values": {"band_gap_eV": 2.34, "gap_type": "indirect", "valence_top_at": "near k = (0.11, 0.15, −0.03)", "conduction_bottom_at": "zone-boundary point k = (0, 1, 0)", "least_direct_gap_eV": 2.94, "least_direct_gap_at": "near k = (0.01, 0.75, 0)"}, "structure": {"cell": {"a": 7.024, "b": 12.165, "c": 6.899, "beta": 109.83}, "sites": [["Li", "2a", 0, 0, 0], ["Li", "4g", 0, 0.3342, 0], ["Tb", "4h", 0, 0.1667, 0.5], ["Er", "2d", 0, 0.5, 0.5], ["Se", "4i", 0.2537, 0, 0.7508], ["Se", "8j", 0.2488, 0.335, 0.7515]], "relaxed_in": "r²SCAN", "starting_structure": "a calculated one from the Alexandria database"}, "ground_state": {"method": "r²SCAN", "program": "our DFT code", "energy_above_hull_meV_per_atom": 0, "band_gap_eV": 1.95, "magnetic_order_without_4f_moments": "none"}, "run_times": {"this_property": ["Our DFT code, HSE06 single point with band energies (12 atoms, 36 k-points, bands at 4 k-points): 3.0 min on 16 vCPUs (Intel Xeon)."]}}